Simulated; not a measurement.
{"formula": "Li4CuI5", "space_group": "R3m", "property": "electric field gradients and quadrupole couplings", "method": {"name": "r²SCAN+rVV10", "program": "dft", "known_error": "In our tests on 74 crystals, 83 quadrupole couplings of various elements lay typically 10% from the measured ones, and within 25% four times in five, though small ones can be far off."}, "notes": ["The gradients are for atoms at rest. Vzz is the tensor's principal value of largest size. A coupling is the size of eQVzz/h, for the isotope's tabulated quadrupole moment Q (Stone, IAEA, INDC(NDS)-0833, 2021). A site's number counts its element's sites in the structure's order.", "Spin–orbit coupling is left out, which can move the gradients at and beside I. In our tests it moved some heavy elements' by next to nothing, and Bi's in Bi₂Se₃ by over half.", "The remaining notes are on the crystal's structure and ground state.", "r²SCAN binds monovalent Cu in halides too weakly against divalent Cu and the metal, by 0.3 to 0.5 eV for each Cu atom in our tests against measurement. So it makes the real CuCl, CuBr and CuI unstable, and halides with less Cu too stable.", "r²SCAN+rVV10 puts Cu's and Ag's filled d levels too high, so such a compound's gap is typically 1 to 2 eV too narrow, and can close."], "structure": {"cell": {"a": 4.403, "c": 54.707}, "sites": [["Li", "3a", 0, 0, 0], ["Li", "3a", 0, 0, 0.197], ["Li", "3a", 0, 0, 0.4011], ["Li", "3a", 0, 0, 0.5985], ["Cu", "3a", 0, 0, 0.7982], ["I", "3a", 0, 0, 0.0502], ["I", "3a", 0, 0, 0.2471], ["I", "3a", 0, 0, 0.4512], ["I", "3a", 0, 0, 0.6486], ["I", "3a", 0, 0, 0.8461]], "relaxed_in": "r²SCAN+rVV10", "starting_structure": "a calculated one from the Alexandria database"}, "values": {"sites": {"Li1": {"Vzz_1e21_V_per_m2": 0.0}, "Li2": {"Vzz_1e21_V_per_m2": 0.0}, "Li3": {"Vzz_1e21_V_per_m2": 0.0}, "Li4": {"Vzz_1e21_V_per_m2": 0.0}, "Cu": {"Vzz_1e21_V_per_m2": -0.5, "asymmetry": 0.0, "Vzz_axis": "along c (towards a neighbouring I)", "isotope": "63Cu", "quadrupole_coupling_size_MHz": 2.66, "highest_NQR_line_MHz": 1.33}, "I1": {"Vzz_1e21_V_per_m2": 2.17, "asymmetry": 0.0, "isotope": "127I", "quadrupole_coupling_size_MHz": 36.0, "highest_NQR_line_MHz": 10.8}, "I2": {"Vzz_1e21_V_per_m2": 2.13, "asymmetry": 0.0, "isotope": "127I", "quadrupole_coupling_size_MHz": 35.4, "highest_NQR_line_MHz": 10.6}, "I3": {"Vzz_1e21_V_per_m2": -18.4, "asymmetry": 0.0, "isotope": "127I", "quadrupole_coupling_size_MHz": 306, "highest_NQR_line_MHz": 91.8}, "I4": {"Vzz_1e21_V_per_m2": 2.12, "asymmetry": 0.0, "isotope": "127I", "quadrupole_coupling_size_MHz": 35.3, "highest_NQR_line_MHz": 10.6}, "I5": {"Vzz_1e21_V_per_m2": 13.2, "asymmetry": 0.0, "isotope": "127I", "quadrupole_coupling_size_MHz": 220, "highest_NQR_line_MHz": 66.0}}}, "ground_state": {"method": "r²SCAN+rVV10", "program": "dft", "energy_above_hull_meV_per_atom": 17, "magnetic_order": "none"}, "notes_on_the_results": {"notes": ["By Löwdin's projections, Cu's d orbitals hold 9.93 electrons, and dxy + dx²−y² − (dxz + dyz)/2 − dz² is −0.01, with z along the axis of Vzz. These counts move charge from anions to cations, so they compare only between sites with like neighbours, and to about 0.03 electron. A positive imbalance makes Vzz more positive, but uneven p orbitals, which aren't counted, often outweigh it.", "At Li1, Li2, Li3 and Li4, Vzz is under 0.005 in size, and is counted as zero."]}, "run_times": {"this_property": ["r²SCAN+rVV10 single point with electric field gradients (10 atoms, 169 k-points): 37 s on 4 vCPUs (Intel Xeon).", "r²SCAN+rVV10 single point (10 atoms, 169 k-points): 34 s on 4 vCPUs (Intel Xeon).", "Together these used 4.7 vCPU-minutes."]}}